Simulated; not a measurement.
{"formula": "FeRh2Ir", "space_group": "Cm", "property": "magnetic ground state among collinear orders", "method": {"name": "r²SCAN", "program": "dft", "known_error": "On metals of V to Ni other than oxides and halides in our tests, it told rightly whether a magnet has a net moment or is an antiferromagnet in 82 of 96, made strong magnets' net moments 14% too large on average, and gave moments to 13 of 22 that have no magnetic order. Its competing phases and elements may have used any of our builds. Put on one zero, their energies agreed within 0.13 meV per atom in nine of ten, but about one magnetic run in fifty ended in another state."}, "notes": ["The moments are spins alone, and a site's is that within a sphere whose radius is about 0.4 of its atom's shortest bond.", "A label such as Rh1 counts that element's sites, in the structure's order.", "The values with spin–orbit coupling rest on a further run, with no atom moved and the spins started along c. All the others leave it out.", "r²SCAN puts the magnetic metals Cr, Fe and Co too low in energy beside many of their compounds, so one that has been made can seem unstable, most of all where that element is among its competing phases.", "Plain r²SCAN's moments in the antiferromagnetic metals that we tested were about right where the measured ones are large, but 1 to 2 μB too high where those are about 2 μB or less. Plain r²SCAN also gives moments, small or large, to many metals that have no magnetic order."], "caution": "Some of these results are doubtful; see the notes after them.", "values": {"magnetic_order": "antiferromagnetic", "kind_of_order_is_decided_in_this_method": true, "net_moment_μB_per_formula_unit": 0.0, "site_moments_μB": {"Fe": [3.27, -3.27], "Rh1": [0.1, -0.1], "Rh2": [0.1, -0.1], "Ir": [0.05, -0.05]}, "with_spin_orbit": {"sizes_of_spin_moments_μB": {"Fe": 3.26}}, "without_it_on_the_same_k_points": {"sizes_of_spin_moments_μB": {"Fe": 3.27}}, "list_of_orders": [{"order": "the ground state's order (spins opposed in none of the Fe–Fe pairs at 2.70 Å, half at 4.63 Å and all at 4.64 Å)", "energy_meV_per_magnetic_atom": -92}, {"order": "spins opposed in none of the Fe–Fe pairs at 2.70 Å, none at 4.63 Å and all at 4.64 Å", "energy_meV_per_magnetic_atom": -74}, {"order": "spins opposed in none of the Fe–Fe pairs at 2.70 Å, all at 4.63 Å and none at 4.64 Å", "energy_meV_per_magnetic_atom": -62}, {"order": "spins opposed in none of the Fe–Fe pairs at 2.70 Å, half at 4.63 Å and half at 4.64 Å", "energy_meV_per_magnetic_atom": -60}, {"order": "spins opposed in all of the Fe–Fe pairs at 2.70 Å, half at 4.63 Å and none at 4.64 Å", "energy_meV_per_magnetic_atom": -37}, {"order": "parallel spins", "energy_meV_per_magnetic_atom": 0}]}, "structure": {"cell": {"a": 8.872, "b": 2.695, "c": 4.623, "beta": 101.04}, "sites": [["Fe", "2a", 0, 0, 0], ["Rh", "2a", 0.2526, 0, 0.7588], ["Rh", "2a", 0.4974, 0, 0.4965], ["Ir", "2a", 0.7468, 0, 0.2544]], "relaxed_in": "r²SCAN", "starting_structure": "a calculated one from the Alexandria database"}, "ground_state": {"method": "r²SCAN", "program": "dft", "energy_above_hull_meV_per_atom": 32}, "notes_on_the_results": {"notes": ["By their coarse meshes of k-points, the list's energies can be several meV off.", "Spins are parallel out to 2.70 Å, and opposed in 2/3 of the Fe–Fe pairs at 4.63 Å and in all at 5.35 Å. The spins form (1 0 −1) layers 2.2 Å apart, two up and two down.", "This is the lowest state found from 12 collinear starts. The list's distances and energies, per Fe, are from rougher runs with fewer k-points, on the structure relaxed from parallel spins. With the two compared states relaxed and with the full k-points, this state lies 98 meV per Fe below parallel spins. The list leaves out further states, from −52 up."]}}